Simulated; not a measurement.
{"material": "CuAu(101) on B-ended ScB₂(11−21) (aluminium diboride structure)", "family": "metal films on borides", "design": {"metal": "CuAu(101)", "substrate": "ScB2(11-21):B"}, "interface": "CuAu(101) on B-ended ScB₂(11−21) (aluminium diboride structure)", "metal_structure": "L1₀", "model": "A clean film on a clean face, at 0 K. It is strained to a common cell with at least six of its atoms to a layer, and never to a smaller one or a multiple of that, even where the two lattices match, so it usually meets the face at many different sites. The work of adhesion is the work to part them, or twice the metal's surface energy if that is less. The contact angle follows from it by the Young–Dupré equation.", "method": "r²SCAN+rVV10 with PAW at 450 eV, in the DFT code. The learned potential PET-MAD searched for the face's reconstruction and the film's placing, and DFT relaxed the lowest that it found, with the ceramic's lower half held and the film's outer layers rigid. There is no dipole correction. Each material's crystal and surface energy, and an insulator's band edges, were calculated once beforehand, and aren't among this design's timed runs.", "check_against_measurements": {"summary": "The work of adhesion was compared with published wetting, mostly read at second hand (Samsonov 1973, Passerone 2006 and 2007, and others). Nearly all is of liquid drops, whose works were divided by 0.78, the median ratio of the liquids' measured tensions to the calculated surface energies. On 18 pairs, changes were 1.21 J/m² off, against 1.36 for predicting none. All 18 were calculated to wet fully, though 13 were measured at over 90°, perhaps on oxidised faces. Each value is then twice the metal's surface energy, whatever the substrate. With one disputed pair, Cu on TiB₂, the method is no better than predicting no change. The height is unchecked. Those pairs are all on TiB₂, ZrB₂ and HfB₂, so the other borides are unchecked, as are films of Sb, Bi and compounds.", "properties": {"work of adhesion": {"bar": "missed, with an error in a change of 1.21 J/m² where at most 0.45 was allowed, and 55% of signs right where 80% were needed", "least_change_taken_as_resolved": "1.3 J/m²"}}}, "warnings": ["This face's ending names its highest atoms, or an ionic crystal's highest cation, which needn't make up its whole outer plane.", "The film is perfectly ordered, and none of its elements is let gather at a face. Its contact angle is only formal."], "work_of_adhesion_J_per_m2": 2.81, "work_to_part_J_per_m2": 2.99, "work_to_part_before_sides_relax_J_per_m2": 3.57, "work_to_part_by_PET_MAD_J_per_m2": 2.49, "contact_angle_degrees": 0, "metal_surface_energy_J_per_m2": 1.41, "ceramic_surface_energy_mean_of_both_faces_J_per_m2": 3.21, "first_layer_above_highest_ceramic_atom_angstrom": 1.71, "first_layer_to_nearest_ceramic_atom": {"Au–B": {"least_angstrom": 2.2, "mean_angstrom": 2.31}, "Au–Sc": {"least_angstrom": 2.78, "mean_angstrom": 2.94}, "Cu–B": {"least_angstrom": 2.04, "mean_angstrom": 2.22}, "Cu–Sc": {"least_angstrom": 2.71, "mean_angstrom": 2.9}}, "in_the_top_angstrom_of_a_cell_of_the_bare_face": "2 B and 1 Sc", "area_angstrom2": 62.8, "film_principal_strains": [0.022, -0.0472], "angle_as_laid_between_film_shortest_in_plane_bond_and_face_shortest_repeat_degrees": 10.0, "k_mesh": [5, 2, 1], "crystals": ["ScB₂ is indexed in P6/mmm, with a = 3.139 Å, c = 3.518 Å, as DFT relaxed it. It started from the Crystallography Open Database's entry 1510831, which PET-MAD relaxed first.", "CuAu is indexed in P4/mmm, with a = 2.845 Å, c = 3.533 Å, as DFT relaxed it. It started from the Crystallography Open Database's entry 9004223, which PET-MAD relaxed first."], "structure_relaxed_by_PET_MAD": {"cell_angstrom": [[3.136, 4.443, 0.0], [-11.009, 4.443, 0.0], [0.0, 0.0, 27.321]], "elements": ["B", "B", "B", "B", "B", "B", "Sc", "Sc", "Sc", "B", "B", "B", "B", "B", "B", "Sc", "Sc", "Sc", "B", "B", "B", "B", "B", "B", "Sc", "Sc", "Sc", "B", "B", "B", "B", "B", "B", "Sc", "Sc", "Sc", "B", "B", "B", "B", "B", "B", "Sc", "Sc", "Sc", "B", "B", "B", "B", "B", "B", "Sc", "Sc", "Sc", "Cu", "Cu", "Cu", "Cu", "Cu", "Au", "Au", "Au", "Au", "Au", "Cu", "Cu", "Cu", "Cu", "Cu", "Au", "Au", "Au", "Au", "Au", "Cu", "Cu", "Cu", "Cu", "Cu", "Au", "Au", "Au", "Au", "Au", "Cu", "Cu", "Cu", "Cu", "Cu", "Au", "Au", "Au", "Au", "Au"], "positions_angstrom": [[-2.674, 4.176, 13.21], [-7.474, 4.254, 13.302], [1.938, 4.202, 13.239], [-1.708, 5.577, 13.292], [-6.498, 5.642, 13.289], [-0.253, 1.203, 13.267], [-5.168, 3.676, 12.702], [-6.761, 8.147, 12.694], [-0.448, 3.669, 12.581], [-3.936, 1.673, 11.891], [-5.516, 6.129, 11.924], [0.766, 1.666, 11.893], [-2.892, 3.138, 11.878], [-7.602, 3.152, 11.925], [1.828, 3.142, 11.896], [-1.586, 1.121, 11.217], [-3.158, 5.562, 11.248], [-7.873, 5.56, 11.248], [-1.838, 3.516, 10.474], [-6.544, 3.518, 10.515], [-8.127, 7.956, 10.494], [-0.8, 5.0, 10.483], [-5.505, 4.996, 10.518], [-10.223, 4.989, 10.501], [-4.202, 2.965, 9.769], [-5.773, 7.407, 9.781], [0.52, 2.961, 9.762], [0.244, 5.374, 9.064], [-4.471, 5.374, 9.064], [-9.186, 5.374, 9.064], [-1.847, 2.413, 9.064], [-3.426, 6.855, 9.064], [-8.141, 6.855, 9.064], [-0.516, 0.364, 8.363], [-2.096, 4.807, 8.363], [-6.81, 4.807, 8.363], [-5.509, 2.782, 7.606], [-7.089, 7.225, 7.606], [-0.794, 2.782, 7.606], [-4.467, 4.26, 7.607], [-9.182, 4.26, 7.607], [0.248, 4.26, 7.607], [-3.152, 2.225, 6.86], [-4.732, 6.668, 6.86], [1.563, 2.225, 6.86], [1.367, 4.654, 6.289], [-3.348, 4.654, 6.289], [-8.063, 4.654, 6.289], [-0.79, 1.596, 6.289], [-2.37, 6.038, 6.289], [-7.085, 6.038, 6.289], [-5.724, 4.04, 5.5], [-7.304, 8.483, 5.5], [-1.009, 4.04, 5.5], [2.583, 4.695, 15.15], [-5.58, 9.125, 15.063], [-0.25, 4.667, 15.112], [-0.131, 9.042, 15.111], [-2.841, 9.065, 15.14], [1.211, 6.867, 14.675], [4.135, 6.903, 14.864], [-1.61, 6.768, 15.178], [-4.404, 6.858, 14.747], [-7.191, 6.853, 15.13], [2.669, 6.428, 17.201], [-5.521, 10.858, 17.306], [-0.043, 6.44, 17.295], [-3.075, 6.389, 17.314], [-5.757, 6.418, 17.321], [1.124, 4.188, 17.355], [-7.054, 8.647, 17.37], [1.437, 8.666, 17.341], [-1.425, 8.59, 17.376], [-4.241, 8.646, 17.378], [2.532, 3.882, 19.605], [-5.648, 8.325, 19.605], [2.838, 8.325, 19.605], [0.009, 8.325, 19.605], [-2.82, 8.325, 19.605], [1.271, 6.104, 19.605], [4.1, 6.104, 19.605], [-1.558, 6.104, 19.605], [-4.387, 6.104, 19.605], [-4.081, 10.546, 19.605], [2.652, 5.63, 21.821], [-5.528, 10.073, 21.821], [-0.177, 5.63, 21.821], [-3.006, 5.63, 21.821], [-2.699, 10.073, 21.821], [4.22, 7.852, 21.821], [-7.096, 7.852, 21.821], [1.391, 7.852, 21.821], [-1.438, 7.852, 21.821], [-4.267, 7.852, 21.821]]}, "structure_relaxed_by_DFT": {"cell_angstrom": [[3.136, 4.443, 0.0], [-11.009, 4.443, 0.0], [0.0, 0.0, 27.321]], "elements": ["B", "B", "B", "B", "B", "B", "Sc", "Sc", "Sc", "B", "B", "B", "B", "B", "B", "Sc", "Sc", "Sc", "B", "B", "B", "B", "B", "B", "Sc", "Sc", "Sc", "B", "B", "B", "B", "B", "B", "Sc", "Sc", "Sc", "B", "B", "B", "B", "B", "B", "Sc", "Sc", "Sc", "B", "B", "B", "B", "B", "B", "Sc", "Sc", "Sc", "Cu", "Cu", "Cu", "Cu", "Cu", "Au", "Au", "Au", "Au", "Au", "Cu", "Cu", "Cu", "Cu", "Cu", "Au", "Au", "Au", "Au", "Au", "Cu", "Cu", "Cu", "Cu", "Cu", "Au", "Au", "Au", "Au", "Au", "Cu", "Cu", "Cu", "Cu", "Cu", "Au", "Au", "Au", "Au", "Au"], "positions_angstrom": [[-2.67, 4.142, 13.214], [-7.476, 4.254, 13.286], [1.91, 4.221, 13.248], [-1.706, 5.552, 13.291], [-6.492, 5.623, 13.284], [-0.255, 1.199, 13.265], [-5.163, 3.662, 12.718], [-6.775, 8.14, 12.701], [-0.469, 3.661, 12.574], [-3.962, 1.676, 11.882], [-5.546, 6.132, 11.901], [0.733, 1.675, 11.884], [-2.918, 3.145, 11.856], [-7.623, 3.172, 11.894], [1.805, 3.172, 11.877], [-1.601, 1.123, 11.214], [-3.167, 5.557, 11.238], [-7.885, 5.565, 11.242], [-1.85, 3.519, 10.468], [-6.551, 3.521, 10.502], [-8.131, 7.963, 10.489], [-0.811, 4.997, 10.475], [-5.513, 4.997, 10.506], [-10.229, 4.988, 10.494], [-4.206, 2.963, 9.774], [-5.774, 7.404, 9.792], [0.521, 2.958, 9.774], [0.244, 5.374, 9.064], [-4.471, 5.374, 9.064], [-9.186, 5.374, 9.064], [-1.847, 2.413, 9.064], [-3.426, 6.855, 9.064], [-8.141, 6.855, 9.064], [-0.516, 0.364, 8.363], [-2.096, 4.807, 8.363], [-6.81, 4.807, 8.363], [-5.509, 2.782, 7.606], [-7.089, 7.225, 7.606], [-0.794, 2.782, 7.606], [-4.467, 4.26, 7.607], [-9.182, 4.26, 7.607], [0.248, 4.26, 7.607], [-3.152, 2.225, 6.86], [-4.732, 6.668, 6.86], [1.563, 2.225, 6.86], [1.367, 4.654, 6.289], [-3.348, 4.654, 6.289], [-8.063, 4.654, 6.289], [-0.79, 1.596, 6.289], [-2.37, 6.038, 6.289], [-7.085, 6.038, 6.289], [-5.724, 4.04, 5.5], [-7.304, 8.483, 5.5], [-1.009, 4.04, 5.5], [2.622, 4.72, 15.158], [-5.574, 9.09, 15.087], [-0.005, 4.761, 15.007], [-0.207, 9.042, 15.084], [-2.812, 9.045, 15.149], [1.333, 7.021, 14.812], [4.202, 6.886, 14.811], [-1.611, 6.71, 15.16], [-4.414, 6.849, 14.616], [-7.17, 6.835, 15.129], [2.697, 6.456, 17.164], [-5.526, 10.857, 17.257], [0.03, 6.467, 17.225], [-3.115, 6.397, 17.252], [-5.711, 6.416, 17.251], [1.144, 4.187, 17.328], [-7.038, 8.641, 17.337], [1.477, 8.734, 17.229], [-1.412, 8.561, 17.353], [-4.229, 8.666, 17.332], [2.536, 3.89, 19.522], [-5.645, 8.332, 19.522], [2.842, 8.332, 19.522], [0.013, 8.332, 19.522], [-2.816, 8.332, 19.522], [1.274, 6.111, 19.522], [4.103, 6.111, 19.522], [-1.554, 6.111, 19.522], [-4.384, 6.111, 19.522], [-4.077, 10.553, 19.522], [2.656, 5.637, 21.738], [-5.524, 10.08, 21.738], [-0.173, 5.637, 21.738], [-3.002, 5.637, 21.738], [-2.695, 10.08, 21.738], [4.224, 7.859, 21.738], [-7.092, 7.859, 21.738], [1.395, 7.859, 21.738], [-1.434, 7.859, 21.738], [-4.263, 7.859, 21.738]]}, "work_of_adhesion_is_capped": "The calculated work to part is larger than the metal's own work of cohesion, so the work of adhesion is the latter. The work to part is the interface's, and a margin of under about 0.1 J/m² doesn't settle which would break first.", "run_times": ["search of a film's placings with PET-MAD (94 atoms): 102 s on 16 vCPUs (AMD EPYC).", "r²SCAN+rVV10 relaxation of a slab, 5 runs (40 to 94 atoms): 48 to 331 s each on 16 vCPUs (AMD EPYC, Intel Xeon)."]}